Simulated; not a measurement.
{"formula": "CuCoFeF6", "space_group": "P4_2nm", "property": "lattice thermal conductivity", "of": {"temperature_K": 300}, "method": {"name": "the phonons' Boltzmann equation with three-phonon, four-phonon and isotope scattering but none by spins, and wave-like tunnelling between branches, on forces from r²SCAN+U", "program": "The DFT code, phono3py 4.13 and FourPhonon 1.3, with our own scripts for the force constants", "known_error": "In our test of r²SCAN near 300 K on 7 crystals with such strongly damped phonons, it was typically a factor of 1.4 from the measured value, and mostly too low. None of those was a metal or a magnet, or held hydrogen."}, "notes": ["The crystal is taken as perfectly ordered, and any mixing of its elements on one kind of site, as in a solid solution, would usually lower the conductivity, and greatly if their masses differ widely.", "The conductivity is a mean over directions, for the perfect lattice as it is at 0 K, whether or not that survives to this temperature.", "The force constants were fitted to the forces in 78 randomly displaced supercells, with Born charges found by perturbation theory with PBEsol+U, on the crystal as relaxed in that, with a U of 3.32 eV on Co, 7 eV on Cu and 3.5 eV on Fe.", "The forces are those of the ferrimagnetic state that was calculated, at 0 K. Heat that the spins carry is left out, and so is their scattering of phonons. That scattering would lower the lattice's part, above all where the spins are disordered. In our test at 300 K, MnF₂, MnO and MnTe, and NiO and Fe₂O₃ with a U, came out at 0.7 to 1.4 times their measured conductivities, but Cr₂O₃ at 3.4 times.", "The strongest bonds set the cubic forces' share, which says little of a loosely held atom.", "The carriers' medians are weighted by the heat that each mode carries, and that of the free path needn't be the product of the other two. These medians follow whichever modes still carry the heat, so more scattering can raise them.", "Branches are counted from the lowest at each wavevector.", "The phonons' mesh has 405 wavevectors, and a listed mode's share of the heat is that of all its equivalent wavevectors together. The modes nearest Γ also stand for the longer waves that the mesh misses, so their shares, and those of the lowest frequencies, depend on the mesh. The four-phonon rates are sampled at random, so the lifetime and share of a mode that is scattered mostly that way can be far off.", "Tunnelling between branches is in the conductivity, and is left out of the shares of the heat and of the medians.", "An element's sites are numbered in the order in which the structure lists them.", "The heat capacity and the diffusivity too are the vibrations' alone.", "Wavevectors q are in the reciprocal axes of the conventional cell.", "The remaining notes are on the crystal's structure and ground state.", "r²SCAN+U can choose the wrong magnetic order, or give one to a crystal that really has none."], "caution": "Some of these results are doubtful; see the notes after them.", "values": {"conductivity_W_per_m_K": 3.0, "conductivity_by_axis_W_per_m_K": {"a": 3.0, "b": 3.0, "c": 2.8}, "isotopically_pure_conductivity_W_per_m_K": 3.0, "conductivity_in_100_nm_grains_W_per_m_K": 2.7, "conductivity_by_axis_within_one_100_nm_grain_W_per_m_K": {"a": 2.7, "b": 2.7, "c": 2.5}, "frequency_below_which_heat_is_carried_in_100_nm_grains_cm-1": {"50%": 85, "90%": 213}, "percent_of_heat_by_the_lowest_three_branches_in_100_nm_grains": 48, "lattice_thermal_diffusivity_mm2_per_s": 0.96, "isochoric_heat_capacity_MJ_per_m3_K": 3.09, "heat_carriers": {"median_free_path_nm": 5.9, "median_speed_km_per_s": 2.6, "median_lifetime_ps": 1.9, "percent_of_heat_capacity_that_carries_half_the_heat": 1.7}, "frequency_below_which_heat_is_carried_cm-1": {"50%": 77, "90%": 200}, "percent_of_heat_by_frequency_cm-1": {"0 to 50": 34, "50 to 100": 30, "100 to 150": 16, "150 to 200": 9, "200 to 250": 4, "250 to 300": 2, "over 300": 4}, "percent_of_heat_by_branch": {"1": 18, "2": 19, "3": 17, "4": 5, "5": 2, "6": 5, "7 to 54": 34}, "modes_that_carry_the_most_heat": [{"branch": 3, "at": "q = (1/9, 0, 0)", "equivalent_wavevectors": 4, "frequency_cm-1": 43, "speed_km_per_s": 5.2, "lifetime_ps": 11, "percent_of_heat": 5.3}, {"branch": 3, "at": "q = (0, 0, 1/5)", "equivalent_wavevectors": 2, "frequency_cm-1": 43, "speed_km_per_s": 6.3, "lifetime_ps": 18, "percent_of_heat": 5.0}, {"branch": 1, "at": "q = (1/9, 0, 1/5)", "equivalent_wavevectors": 8, "frequency_cm-1": 27, "speed_km_per_s": 2.6, "lifetime_ps": 19, "percent_of_heat": 3.6}, {"branch": 2, "at": "q = (2/9, 1/9, 0)", "equivalent_wavevectors": 8, "frequency_cm-1": 47, "speed_km_per_s": 4.9, "lifetime_ps": 6.2, "percent_of_heat": 3.3}, {"branch": 2, "at": "q = (1/9, 0, 0)", "equivalent_wavevectors": 4, "frequency_cm-1": 35, "speed_km_per_s": 4.3, "lifetime_ps": 9.6, "percent_of_heat": 3.0}, {"branch": 2, "at": "q = (1/9, 1/9, 1/5)", "equivalent_wavevectors": 8, "frequency_cm-1": 40, "speed_km_per_s": 3.5, "lifetime_ps": 7.4, "percent_of_heat": 2.3}, {"branch": 1, "at": "q = (2/9, 1/9, 1/5)", "equivalent_wavevectors": 16, "frequency_cm-1": 44, "speed_km_per_s": 3.2, "lifetime_ps": 4.7, "percent_of_heat": 2.1}, {"branch": 2, "at": "q = (1/9, 0, 1/5)", "equivalent_wavevectors": 8, "frequency_cm-1": 36, "speed_km_per_s": 4.0, "lifetime_ps": 4.4, "percent_of_heat": 1.9}], "heat_capacity_weighted_anharmonic_linewidth_percent_of_frequency": 5.5, "cubic_forces_at_classical_thermal_displacements_percent_of_harmonic": 24, "four_phonon_percent_of_heat_carrying_phonons_scattering": 18, "tunnelling_percent_of_conductivity": 25}, "structure": {"cell": {"a": 4.631, "c": 9.775}, "sites": [["Cu", "2a", 0, 0, 0], ["Co", "2a", 0, 0, 0.3337], ["Fe", "2a", 0, 0, 0.6667], ["F", "4c", 0.1983, 0.1983, 0.1699], ["F", "4c", 0.2036, 0.2036, 0.4985], ["F", "4c", 0.1984, 0.1984, 0.8316]], "relaxed_in": "r²SCAN+U (U = 2.3 eV on Co and 2.5 eV on Fe)", "starting_structure": "a calculated one from the Alexandria database"}, "ground_state": {"method": "r²SCAN+U", "program": "dft", "energy_above_hull_meV_per_atom": 27, "magnetic_order": "ferrimagnetic", "kind_of_order_is_decided_in_this_method": false}, "notes_on_the_results": {"notes": ["The conductivity would be 19% higher without four-phonon scattering, and 1% lower in the relaxation-time approximation.", "Our own correction for the longest sound waves, which phono3py's mesh samples poorly, gives 8% of the conductivity.", "The grains' walls are taken to scatter every phonon. The conductivity in grains includes 0.74 W/(m K) of tunnelling, which was calculated again with the walls' scattering added to the modes' widths. The values by axis within one grain include tunnelling.", "Tunnelling isn't calculated again for the mean values without four-phonon scattering and with one isotope of each element, but is held at 0.74 W/(m K).", "By the fitted force constants, the lowest optical mode at Γ is 63 cm⁻¹, moving the atoms mostly perpendicular to c, with 100% of its kinetic energy on F (37% on F1 and 36% on F3); and the lowest mode of the waves that double the cell, at Z, is 22 cm⁻¹, moving the atoms mostly perpendicular to c, with 45% of its kinetic energy on F (19% on F3 and 17% on F1), 21% on Co, 19% on Fe and 15% on Cu. Under 40 cm⁻¹ the fit can be off by tens of cm⁻¹, and can hide a weak instability. A mode can be low because its atoms are heavy, so these shares needn't show which atom is held most loosely.", "At 300 K its phonons are strongly damped. Heat then also shifts their frequencies, which is left out, and can change the value by a third or more.", "A separate calculation of its harmonic spectrum, by frozen waves, found no imaginary mode at its own wavevectors.", "The remaining notes are on the crystal's structure and ground state.", "The magnetic order is undecided, since the lowest states are too close to rank with confidence.", "The crystal has moments on Cu, which has no U, and in our tests on such compounds so narrow a gap in r²SCAN+U was typically a seventh of HSE06's."]}, "run_times": {"this_property": ["Drawing of randomly displaced supercells: 2 s on 4 vCPUs (AMD EPYC).", "r²SCAN+U single point, 82 runs (spin-polarised): from 2.4 min (54 atoms, 36 k-points) to 24 min (90 atoms, 3×3×3 k-mesh) on 16 vCPUs, summing to 14 h.", "PBEsol+U single point, 6 runs (18 atoms, spin-polarised): from 15 s (32 k-points, light settings) to 56 s (256 k-points) on 4 vCPUs (Intel Xeon), summing to 3.2 min.", "PBEsol+U search for the lowest filling of the orbitals, 2 runs (18 atoms, 16 k-points, spin-polarised, light settings): 19 s to 4.0 min each on 4 vCPUs (Intel Xeon).", "PBEsol+U relaxation (18 atoms, 100 k-points, spin-polarised, 5 steps): 30 s on 16 vCPUs (Intel Xeon).", "PBEsol+U single point with band energies (18 atoms, 192 k-points, bands at 66 k-points, spin-polarised): 29 s on 16 vCPUs (Intel Xeon).", "PBEsol+U single point with band energies (18 atoms, 192 k-points, bands at 17 k-points, spin-polarised): 56 s on 4 vCPUs (Intel Xeon).", "PBEsol+U DFPT permittivity and Born charges with their ground state (18 atoms, 192 k-points, further k-points of its own for the field's response, spin-polarised): 6.8 min on 16 vCPUs (Intel Xeon).", "phono3py and FourPhonon, phonon Boltzmann transport with three-phonon scattering and randomly sampled four-phonon processes, after a fit of force constants to given forces (18 atoms, 405 three-phonon q-points): 3.0 min on 16 vCPUs (AMD EPYC).", "Together these used 220 vCPU-hours."]}}